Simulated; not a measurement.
{"formula": "Gd3Ga5O12", "space_group": "Ia-3d", "property": "relaxed structure and ground state", "method": {"name": "optB86b-vdW", "program": "VASP 6.6.1", "in_general": "The crystal is relaxed with density functional theory in VASP, a plane-wave PAW code, using optB86b-vdW, a nonlocal van der Waals functional, with spin. DFT starts from a learned potential's guess (PET-MAD or PET-OMat) where that lies near the starting structure, and from the starting structure too where the guess goes far. A few collinear magnetic orders are tried wherever a moment survives, and the relaxation keeps the starting symmetry unless such an order lowers it. All this is at 0 K, for perfectly ordered crystals, without zero-point energy, spin–orbit coupling or a Hubbard U. VASP gives the energies, forces and stresses, and our own optimiser moves the atoms and the cell, with the stress corrected for the finite cutoff."}, "values": {"volume_Å3_per_atom": 11.99, "density_g_per_cm3": 7.01, "formation_energy_eV_per_atom": -2.678, "band_gap_eV": 3.26, "least_direct_gap_eV": 3.26, "magnetic_order": "antiferromagnetic", "net_spin_moment_μB_per_formula_unit": 0.0, "largest_atomic_spin_moment_μB": 6.83}, "structure": {"cell": {"a": 12.426}, "sites": [["Gd", "24c", 0.125, 0, 0.25], ["Ga", "16a", 0, 0, 0], ["Ga", "24d", 0.375, 0, 0.25], ["O", "96h", 0.0281, 0.0552, 0.6496]], "relaxed_in": "optB86b-vdW", "starting_structure": "a measured one from the Crystallography Open Database", "before_relaxation": {"space_group": "Ia-3d", "cell": {"a": 12.383}, "sites": [["Gd", "24c", 0.125, 0, 0.25], ["Ga", "16a", 0, 0, 0], ["Ga", "24d", 0.375, 0, 0.25], ["O", "96h", 0.0289, 0.0542, 0.6494]]}}, "measured": ["Measured at an unlisted temperature: a = 12.383 Å (Sawada, Journal of Solid State Chemistry, 1997; COD 9013458). The relaxed volume is 1.1% larger. In the measured cell, the relaxed fractional coordinates put every atom within 0.02 Å of its measured place."], "notes_on_the_results": {"notes": ["Relaxed Gd₃Ga₅O₁₂: space group Ia-3d, 80 atoms in the primitive cell, 11.99 Å³ per atom, 7.01 g/cm³", "Neighbours: Gd has 8 O (4 at 2.38 and 4 at 2.46 Å). Ga1 has 6 O at 2.01 Å [GaO₆ octahedron, angles 85 to 95°]. Ga2 has 4 O at 1.86 Å [GaO₄ tetrahedron, angles 100 to 115°]. O has 2 Ga at 1.86 and 2.01 Å (127° apart) and 2 Gd at 2.38 and 2.46 Å. The shortest Gd–Ga distance is 3.11 Å, Ga–Ga 3.47 Å and Gd–Gd 3.80 Å.", "Formation energy: −2.678 eV per atom, from hcp Gd (space group P6_3/mmc, antiferromagnetic in optB86b-vdW, unlike the real metal), α-Ga (space group Cmce) and O₂ molecules.", "Magnetism: antiferromagnetic, with no net moment. Spins are opposed in half of the Gd–Gd pairs at 3.80 Å. The spins form alternating (111) layers, 1.8 Å apart. The moments within atomic spheres, whose radii are about 0.4 of each atom's shortest bond and so grow with it, are Gd ±6.83 μB. A doubled cell would be over our limit of 80 atoms, so spins that are one cell apart were parallel in every start.", "This is the lowest state found from four collinear starts. On the structure relaxed from parallel spins, rougher runs with fewer k-points give the states these energies in meV per Gd, by the share of Gd–Gd pairs that are opposed: this order (half at 3.80 Å, half at 5.81 Å and none at 6.21 Å), −0.7; half at 3.80 Å, half at 5.81 Å and all at 6.21 Å, −0.7; none at 3.80 Å, all at 5.81 Å and all at 6.21 Å, −0.1; parallel, 0. With the full k-points, and relaxed only where that promised a gain, this state lies 0.7 meV per Gd below parallel spins. This order promised next to none, so its structure is the one to which the parallel start relaxed.", "Band gap (optB86b-vdW): 3.26 eV, direct, at Γ."]}, "run_times": {"this_calculation": ["The learned potential PET-OMat, first guess at the structure, which DFT may not use (80 atoms): 6 s on 4 vCPUs (AMD EPYC).", "VASP, optB86b-vdW single point, 7 runs (80 atoms, spin-polarised): from 13 min (2×2×2 k-mesh, light settings) to 32 min (3×3×3 k-mesh) on 32 vCPUs, summing to 2.3 h.", "The learned potential PET-OMat, finite-difference Hessian to precondition DFT's relaxation (80 atoms): 7 s on 4 vCPUs (AMD EPYC).", "VASP, optB86b-vdW relaxation (80 atoms, 2×2×2 k-mesh, spin-polarised, 3 steps): 53 min on 32 vCPUs (AMD EPYC).", "VASP, optB86b-vdW single point with band energies (80 atoms, 3×3×3 k-mesh, bands at 16 k-points, spin-polarised): 97 min on 32 vCPUs (AMD EPYC).", "Together these used 155 vCPU-hours."]}}